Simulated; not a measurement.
{"formula": "BeSiAsP", "space_group": "I2_12_12_1", "property": "point defect", "of": {"defect": "Si on Be's site"}, "method": {"name": "HSE06 supercell at one k-point, with the atoms held where r²SCAN left them after a search in PBEsol, and corrected for its size", "program": "VASP 6.6.1, with our DFT code for the band gap and the permittivities, and pydefect 0.10.1 for the correction"}, "notes": ["Charges from +2 to 0 were calculated, in a supercell of 48 atoms whose images lie 9.8 Å apart. There, at one mean-value k-point, away from Γ, VASP relaxed twelve defect structures with PBEsol, and then, with r²SCAN, the best at each charge that the defect held. A relaxation stops, often at its first step in the second functional, once it is predicted to gain under 4 meV more in the first or 8 meV in the second, and that gain is counted. One that runs out of steps may have up to 50 meV left. The size correction (after Kumagai and Oba) uses a static permittivity of 10.1 to 10.5 by axis.", "Only the nearest neighbours are listed, so longer bonds may be left out.", "The remaining notes are on the crystal's structure and ground state.", "The gap in r²SCAN is typically 20 to 30% too narrow, by our tests."], "caution": "Some of these results are doubtful; see the notes after them.", "structure": {"cell": {"a": 5.221, "b": 5.233, "c": 10.416}, "sites": [["Be", "4c", 0, 0.25, 0.119], ["Si", "4c", 0, 0.25, 0.6213], ["As", "4a", 0.7692, 0, 0.25], ["P", "4b", 0.25, 0.0107, 0]], "relaxed_in": "r²SCAN", "starting_structure": "a calculated one from the Open Quantum Materials Database"}, "values": {"host_band_gap_eV": 1.53, "stable_charges": [2, 1, 0], "further_charges_may_be_stable": true, "transition_levels": [{"charges": "+2/+1", "above_valence_band_eV": null, "below_conduction_band_eV": null}, {"charges": "+1/0", "above_valence_band_eV": null, "below_conduction_band_eV": null}]}, "ground_state": {"method": "r²SCAN", "program": "our DFT code", "energy_above_hull_meV_per_atom": 8, "magnetic_order": "none"}, "notes_on_the_results": {"notes": ["VASP then ran HSE06 on three of the defect's structures and on the perfect cell, with the atoms held. Those are the states that were stable in r²SCAN or might become so, and the hybrid hasn't tested any other charge. The valence-band top is the perfect cell's highest level, moved by r²SCAN's step from its k-point to the true top, and the gap of 1.5 eV is HSE06's by our DFT code.", "A carrier is widely spread in the hybrid. In so small a cell its exchange with itself and the size correction then make its level too deep, so that isn't settled.", "As the Fermi level rises through the gap, the defect's charge goes from +2 to +1, then 0. (+2/+1) isn't settled, and came out 1.35 eV above the valence-band top and 0.18 eV below the conduction-band bottom. (+1/0) isn't settled: at a charge of 0, a further electron may well be held like the one before it, but this method can't show by how much. It isn't known whether the defect can turn negative.", "Counting from the valence-band top, the study from r²SCAN's energies, in the same gap, has (+2/+1) shallow, about 0.18 eV from the conduction-band bottom by a hydrogen-like model; (+1/0) shallow, about 0.046 eV from the conduction-band bottom by a hydrogen-like model.", "At a charge of +2, it has 2 P at 2.28 Å and 2 As at 2.34 Å, where Be had 2 P at 2.19 Å and 2 As at 2.24 Å. At a charge of +1, with one unpaired electron, it has 2 P at 2.30 Å and 2 As at 2.37 Å, where Be had 2 P at 2.19 Å and 2 As at 2.24 Å.", "At a charge of +1 a carrier has a wide orbital, which in so small a cell gains up to 0.15 eV too much by exchange with itself, so it may be bound that much less.", "These further numbers aren't settled. By HSE06's own states, at +2, +1 and 0, (+1/0) lies 0.22 eV inside the conduction band. The energy of so spread an electron depends on the cell. At its one k-point, the perfect crystal's lowest empty level lies 0.73 eV above the conduction-band bottom, and the electron gains up to 0.15 eV by exchange with itself.", "Another form of this crystal is 5 meV per atom lower, so this one may be unstable to a distortion that this supercell can't hold."], "on_the_method": {"known_error": "This sort of defect wasn't checked systematically, but donors' levels deeper than 0.1 eV were 0.3 eV from measured ones on average, and anion vacancies' 0.5 eV."}}, "run_times": {"this_property": ["Our DFT code, r²SCAN single point (8 atoms, 72 k-points): 6 s on 4 vCPUs (AMD EPYC).", "Our DFT code, HSE06 single point with band energies, 2 runs (8 atoms, 5×5×5 k-mesh): 47 s (bands at 2 k-points) and 49 s (bands at 1 k-point) on 16 vCPUs (AMD EPYC).", "Our DFT code, r²SCAN single point with band energies (8 atoms, 128 k-points, bands at 4 k-points): 9 s on 4 vCPUs (AMD EPYC).", "Our DFT code, r²SCAN DFPT Γ-point phonons, permittivity and Born charges with their ground state (8 atoms, 144 k-points, 9×9×9 k-mesh for the density and further k-points of its own for the field's response): 36 s on 16 vCPUs (AMD EPYC).", "pydefect, finite-size charge corrections, 10 runs: 2 to 3 s each on 4 vCPUs (AMD EPYC), summing to 22 s.", "Its runs, timed or not, include those on the perfect crystal, and the semilocal search for the defect's structures."]}}